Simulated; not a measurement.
{"material": "I4/mcm Mo₂B(001) on Fm-3m Pd(100)", "family": "joints between two conductors", "design": {"substrate": "Pd", "film": "Mo2B", "fit": 1}, "method": "One abrupt interface between two stoichiometric slabs in vacuum, at 0 K, with the film strained to the substrate. Indices are on the axes of each space group's standard setting. Each crystal was relaxed beforehand in r²SCAN+rVV10 in VASP. The learned potential PET-MAD ranked its faces and endings, and with D3 chose the arrangement, and but for magnetic metals and some other magnets set the film's thinning and inner displacements and each slab's far face, which DFT holds as they are. r²SCAN+rVV10 in our DFT code (PAW, 480 eV, dipole correction) relaxed up to 6 Å on each side of the interface, and the same atoms of each slab alone, for up to three pairs of endings. The values are those of the pair with the highest work of separation less the cost of its two cuts, which is the potential's less what the bare slabs gain in DFT.", "check_against_measurements": {"summary": "The works were compared with published values for 30 pairs. The 6 pairs of solid elements, whose values rest on estimated surface energies, were 0.27 J/m² off (root mean square), but the 24 of a metal on a carbide, nitride or boride, mostly measured as liquid drops and then raised by 28% (the median by which the solid metals' calculated surface energies exceed their liquids' measured surface tensions), were 1.3 J/m² too high on average, and their differences hardly beat predicting none (1.15 against 1.26 J/m²). The work functions of 41 faces, nearly all of elements, were 0.31 eV off, and 0.11 eV too low on average. Works between other compounds, and the distance, are unchecked. About a fifth of the library was added after this comparison: most of its magnets, ordered alloys and semimetals, every crystal of over 24 atoms, and those with Pr, Nd or a noble gas.", "properties": {"work of separation": {"bar": "missed, with an error in a change of 1.18 J/m², against a bar of 0.45 and 1.44 for predicting no change", "least_change_taken_as_resolved": "1.45 J/m²"}, "contact potential": {"bar": "missed, with an error in a change of 0.41 eV, against a bar of 0.30 and 0.82 for predicting no change", "least_change_taken_as_resolved": "0.45 eV"}}}, "warnings": ["Nothing tests how far the two crystals would react in time, or whether this interface could be grown. Other faces, endings or oxygen contents can give very different values."], "substrate": {"formula": "Pd", "space_group": "Fm-3m", "lattice_lengths_A": [3.897, 3.897, 3.897], "face": "(100)", "cells_in_the_ending": 1, "outer_planes_before_relaxing": "Pd, Pd at 1.9 Å", "bare_work_function_eV": 5.17}, "film": {"formula": "Mo2B", "space_group": "I4/mcm", "lattice_lengths_A": [5.533, 5.533, 4.753], "face": "(001)", "cells_in_the_ending": 1, "outer_planes_before_relaxing": "Mo₄, B₂ at 1.2 Å, Mo₄ at 2.4 Å", "on_the_relaxed_bare_face": "each element's outermost atom lies at a depth of 0.0 Å for Mo and 0.8 Å for B", "note": "The lattice lengths are the unstrained crystal's, and the bare levels the strained film's.", "bare_work_function_eV": 4.97}, "fit": "1 cell of Mo₂B(001) on 4 of Pd(100), with [100] along [011], in 30.4 Å² and 54 atoms; the film is strained by −0.4% and −0.4% in the plane and +0.3% along its normal", "values": {"work_of_separation_J_per_m2": 5.52, "shortest_distance_across_A": 2.6, "contact_potential_eV": -0.2}, "standard_errors": {}, "definitions": {"work_of_separation_J_per_m2": "The energy to part the interface into two relaxed slabs, with the film still strained.", "shortest_distance_across_A": "The shortest distance between an atom of the substrate and one of the film.", "contact_potential_eV": "The film's work function less the substrate's, on the bare faces that join."}, "search": ["the learned potential PET-MAD, with D3's dispersion, relaxed 30 placings of 3 pairs of endings, and has a work of separation of 5.62 J/m² for this one", "Mo₂B ends, before relaxing and in one cell of its face, in Mo₄, B₂ at 1.2 Å, Mo₄ at 2.4 Å"], "other_endings": ["in the same DFT with Mo₂B ending in B, Mo₄ at 1.2 Å, B₂ at 2.4 Å (the cut goes through a plane of B₂, and leaves it partly filled, with B), which ranks 0.58 J/m² behind: contact potential −0.10 eV and work of separation 4.93 J/m², with a bare work function of 5.07 eV for Mo₂B and B–Pd nearest across (its joined cell's furthest atom, of Pd, moved 0.80 Å)", "in the same DFT with Mo₂B ending in B₂, Mo₄ at 1.2 Å, B₂ at 2.4 Å, which ranks 1.12 J/m² behind: contact potential −0.01 eV and work of separation 4.43 J/m², with a bare work function of 5.16 eV for Mo₂B and B–Pd nearest across (its joined cell's furthest atom, of B, moved 0.57 Å)"], "bonding": "shortest distance across 2.60 Å (Mo–Pd, the film's atom first); contacts within 1.17 times their covalent radii and 0.7 Å of both atoms' shortest: Mo–Pd 52.7 per nm² at 2.60–3.19 Å", "structure": {"cell_A": [[5.512, 0.0, 0.0], [0.0, 5.512, 0.0], [0.0, 0.0, 35.84]], "symbols": "Pd Pd Pd Pd Pd Pd Pd Pd Pd Pd Pd Pd Pd Pd Pd Pd Pd Pd Pd Pd Pd Pd Pd Pd B B Mo Mo Mo Mo B B Mo Mo Mo Mo B B Mo Mo Mo Mo B B Mo Mo Mo Mo B B Mo Mo Mo Mo", "substrate_atoms": 24, "positions_from_the_learned_potential_A": [[1.38, 1.38, 6.96], [0.0, 0.0, 8.88], [1.38, 1.38, 10.81], [0.0, 0.0, 12.74], [1.37, 1.37, 14.68], [5.51, 5.51, 16.58], [1.38, 4.13, 6.96], [0.0, 2.76, 8.88], [1.38, 4.13, 10.81], [0.0, 2.76, 12.74], [1.38, 4.12, 14.68], [0.01, 2.75, 16.78], [4.14, 1.38, 6.96], [2.76, 0.0, 8.88], [4.14, 1.38, 10.81], [2.76, 0.0, 12.74], [4.13, 1.39, 14.68], [2.76, 0.0, 16.73], [4.14, 4.13, 6.96], [2.76, 2.76, 8.88], [4.14, 4.13, 10.81], [2.76, 2.76, 12.74], [4.14, 4.14, 14.68], [2.76, 2.76, 16.58], [0.01, 2.75, 28.88], [2.76, 0.0, 28.85], [3.7, 3.7, 28.18], [1.82, 1.82, 28.18], [4.58, 0.94, 28.18], [0.95, 4.57, 28.18], [2.76, 0.0, 26.95], [0.01, 2.76, 27.06], [0.92, 0.98, 25.83], [4.6, 4.54, 25.83], [1.79, 3.67, 25.83], [3.74, 1.84, 25.83], [0.01, 2.76, 24.45], [2.76, 0.0, 24.8], [3.65, 3.73, 23.44], [1.87, 1.78, 23.44], [4.54, 0.89, 23.44], [0.98, 4.63, 23.44], [2.76, 0.0, 22.06], [0.01, 2.76, 22.41], [0.9, 0.97, 21.06], [4.62, 4.55, 21.06], [1.8, 3.65, 21.06], [3.73, 1.87, 21.07], [0.0, 2.76, 19.79], [2.76, 0.0, 20.04], [3.78, 3.85, 18.7], [1.75, 1.68, 18.71], [4.43, 1.01, 18.71], [1.09, 4.49, 18.71]], "relaxed_positions_A": [[1.38, 1.38, 6.96], [0.0, 0.0, 8.88], [1.38, 1.38, 10.81], [0.0, 0.0, 12.75], [1.37, 1.37, 14.7], [5.51, 5.51, 16.62], [1.38, 4.13, 6.96], [0.0, 2.76, 8.88], [1.38, 4.13, 10.81], [0.0, 2.76, 12.74], [1.39, 4.12, 14.7], [0.0, 2.75, 16.8], [4.14, 1.38, 6.96], [2.76, 0.0, 8.88], [4.14, 1.38, 10.81], [2.76, 0.0, 12.74], [4.13, 1.39, 14.7], [2.76, 0.0, 16.77], [4.14, 4.13, 6.96], [2.76, 2.76, 8.88], [4.14, 4.13, 10.81], [2.76, 2.76, 12.75], [4.15, 4.14, 14.7], [2.76, 2.76, 16.62], [0.01, 2.76, 28.92], [2.76, 0.0, 28.89], [3.7, 3.7, 28.22], [1.82, 1.82, 28.22], [4.58, 0.94, 28.22], [0.95, 4.57, 28.22], [2.76, 0.0, 26.99], [0.01, 2.76, 27.1], [0.92, 0.98, 25.87], [4.6, 4.54, 25.87], [1.79, 3.67, 25.87], [3.74, 1.85, 25.87], [0.01, 2.76, 24.49], [2.76, 0.0, 24.84], [3.66, 3.74, 23.49], [1.87, 1.77, 23.49], [4.53, 0.9, 23.49], [0.99, 4.62, 23.49], [2.76, 0.0, 22.1], [0.01, 2.76, 22.48], [0.89, 0.97, 21.11], [4.63, 4.55, 21.11], [1.79, 3.65, 21.11], [3.73, 1.87, 21.11], [0.01, 2.76, 19.84], [2.76, 0.0, 20.07], [3.81, 3.86, 18.73], [1.71, 1.66, 18.73], [4.42, 1.05, 18.73], [1.11, 4.46, 18.73]], "largest_force_eV_per_A": 0.062}, "run_times": ["structure search with the learned potential PET-MAD and D3 (54 atoms): 112 s on 16 vCPUs (AMD EPYC).", "r²SCAN+rVV10 relaxation of a slab in our DFT code, 7 runs (24 to 54 atoms): 39 to 262 s each on 16 vCPUs (Intel Xeon).", "r²SCAN+rVV10 single point of a slab in our DFT code, 7 runs (24 to 54 atoms): 21 to 211 s each on 16 vCPUs (AMD EPYC, Intel Xeon)."]}